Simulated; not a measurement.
{"formula": "ScPtAl2", "space_group": "Cmcm", "property": "plasma frequency and Fermi velocity", "method": {"name": "r²SCAN", "program": "The DFT code and BoltzTraP2 26.3.1", "known_error": "In our tests on 28 metals, its plasma frequencies missed the measured ones by 13% in the median and were mostly too high, most of all in the magnets Fe and FeSn, at 1.7 and 2.6 times the measured."}, "notes": ["BoltzTraP2 interpolated the bands from 642 irreducible k-points. The sums over the Fermi surface are at 300 K, without spin–orbit coupling. The plasma frequency is Drude's, unscreened. All electrons are taken to have one mean free path λ, which isn't calculated. Correlations that make electrons heavier are left out."], "values": {"plasma_frequency_eV": 4.09, "rms_fermi_velocity_1e5_m_per_s": 5.48, "resistivity_times_mean_free_path_1e-16_ohm_m2": 17.5, "lowest_plasma_frequency_eV": 3.09, "highest_plasma_frequency_eV": 5.02, "resistivity_times_mean_free_path_along_best_axis_1e-16_ohm_m2": 12.1, "resistivity_times_mean_free_path_along_worst_axis_1e-16_ohm_m2": 28.6}, "structure": {"cell": {"a": 4.167, "b": 9.747, "c": 6.812}, "sites": [["Sc", "4c", 0, 0.0727, 0.25], ["Pt", "4c", 0, 0.7912, 0.25], ["Al", "8f", 0, 0.3596, 0.0507]], "relaxed_in": "r²SCAN", "starting_structure": "a calculated one from the Alexandria database"}, "ground_state": {"method": "r²SCAN", "program": "dft", "energy_above_hull_meV_per_atom": 0, "magnetic_order": "none"}, "notes_on_the_results": {"notes": ["The plasma frequency is 5.02 eV along a, 3.94 along b and 3.09 along c, with a root mean square of 4.09. On their own k-mesh, these sums have 0.37 states per eV and atom at the Fermi level.", "The resistivity times λ is 12.1 × 10⁻¹⁶ Ω m² along a, 18.6 along b and 28.6 along c, with a harmonic mean of 17.5."]}, "run_times": {"this_property": ["r²SCAN single point with band energies (8 atoms, 320 k-points, bands at 108 k-points): 19 s on 4 vCPUs (AMD EPYC).", "r²SCAN single point with band energies, 4 runs (8 atoms, 320 k-points): from 10 s to 11 s (both of those: bands at 320 k-points) on 16 vCPUs (AMD EPYC), summing to 43 s.", "BoltzTraP2, band interpolation and Boltzmann transport, 3 runs (8 atoms): from 4 s (4 bands, 108 irreducible k-points) to 7 s (5 bands, 642 irreducible k-points) on 4 vCPUs (AMD EPYC), summing to 16 s.", "Together these used 14 vCPU-minutes."]}}